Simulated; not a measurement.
{"material": "amorphous Sn₆₅Si₂₅In₁₀ oxide", "nominal_atomic_percent": {"In": 3.39, "O": 66.1, "Si": 8.47, "Sn": 22.03}, "how_its_cells_were_made": "The learned potential PET-MAD-S 1.6 cooled 6 melts of about 100 atoms (starting temperature 3400 to 4000 K) at 75 to 87 K/ps, with its pressure corrected to DFT's, to 45% of their starting temperature, and then to 300 K in a few ps. VASP, in r²SCAN+rVV10 without spin, then relaxed each glass's atoms and volume at 0 K. Springs kept the hot anions from pairing. So fast a quench leaves more disorder than a real glass has, and the composition may really crystallise or unmix.", "cell": "Number 3 of 6. One cell's values scatter about the glass's.", "atoms_in_the_cell": {"In": 4, "O": 66, "Si": 8, "Sn": 22}, "structure": {"method": "A learned potential's quench, last relaxed in r²SCAN+rVV10 by our DFT code.", "cubic_cell_side_angstrom": 10.905, "positions_angstrom": {"In": [[3.55, 0.81, 5.28], [3.95, 9.43, 2.12], [8.16, 7.16, 5.61], [0.99, 10.06, 4.08]], "O": [[8.17, 8.34, 7.77], [0.72, 7.38, 10.65], [5.8, 0.67, 4.9], [3.7, 2.78, 4.69], [7.21, 7.08, 3.54], [9.45, 8.78, 5.54], [0.26, 3.6, 10.03], [6.78, 1.88, 7.94], [6.05, 9.42, 3.01], [3.01, 10.44, 3.65], [8.49, 2.31, 0.66], [3.94, 2.23, 7.14], [1.29, 7.91, 3.62], [6.92, 5.89, 6.55], [0.82, 6.12, 7.91], [2.6, 10.83, 0.7], [5.68, 3.03, 2.55], [8.46, 1.88, 5.53], [6.29, 8.45, 5.47], [2.68, 4.78, 6.85], [9.94, 5.94, 5.24], [4.39, 7.81, 3.65], [1.33, 1.37, 8.99], [8.02, 10.65, 6.87], [3.17, 2.95, 10.4], [4.38, 5.3, 4.68], [7.15, 5.62, 1.15], [0.21, 10.15, 10.4], [7.89, 0.76, 2.71], [5.31, 4.33, 8.11], [7.6, 10.71, 10.41], [4.02, 5.92, 10.49], [10.73, 3.57, 5.08], [6.15, 6.85, 9.2], [2.2, 9.36, 8.24], [5.95, 9.64, 8.35], [8.45, 3.77, 7.27], [10.35, 10.89, 6.93], [7.6, 3.94, 9.87], [10.43, 8.87, 8.1], [0.61, 9.75, 1.96], [8.75, 7.52, 10.4], [10.85, 3.59, 2.16], [2.27, 7.32, 6.06], [5.21, 0.08, 1.38], [6.35, 3.22, 5.64], [3.61, 6.87, 8.15], [0.39, 1.38, 1.07], [4.27, 8.52, 10.05], [9.28, 5.82, 8.27], [1.47, 0.62, 5.6], [0.11, 2.97, 7.43], [2.87, 2.57, 1.98], [1.82, 5.28, 0.95], [4.23, 10.29, 6.64], [2.81, 7.63, 1.42], [9.62, 1.54, 9.09], [5.81, 2.43, 10.73], [8.81, 9.04, 1.98], [10.08, 6.45, 2.27], [4.22, 5.49, 2.05], [1.86, 5.13, 3.67], [6.59, 8.44, 0.59], [10.48, 0.87, 3.8], [4.31, 0.72, 9.56], [8.28, 3.34, 3.04]], "Si": [[0.97, 10.78, 0.74], [9.21, 9.5, 6.98], [4.53, 7.03, 9.46], [3.21, 6.09, 0.96], [0.08, 2.4, 8.98], [2.36, 6.29, 7.3], [5.99, 8.1, 3.91], [7.52, 2.63, 6.66]], "Sn": [[7.78, 1.75, 9.74], [7.23, 5.24, 8.36], [1.42, 3.35, 0.7], [7.09, 3.72, 1.09], [0.67, 10.48, 8.5], [10.3, 4.76, 6.85], [7.19, 10.2, 1.51], [10.35, 7.21, 9.2], [3.85, 3.93, 3.15], [3.99, 9.91, 8.64], [6.21, 10.22, 6.38], [4.42, 3.99, 6.23], [10.6, 1.62, 5.69], [4.59, 2.64, 8.94], [0.68, 7.72, 1.66], [9.64, 1.91, 2.3], [4.03, 1.42, 0.61], [7.24, 8.67, 9.55], [10.74, 4.98, 3.61], [2.86, 6.74, 4.32], [6.91, 2.06, 3.95], [8.13, 7.24, 1.56]]}}, "density": {"method": "The volume that VASP's r²SCAN+rVV10 gave after the learned potential's quench.", "known_error": "It was 4% from the measured density (root mean square) in 45 oxide glasses and dense films.", "g_per_cm3": 5.57}, "thermal_conductivity": {"method": "Calculated by the harmonic theory of Allen and Feldman, in r²SCAN+rVV10 without spin, by our plane-wave PAW DFT code. That relaxed the cell's atoms again at its volume, to 0.003 eV/Å, and found its force constants by perturbation theory, at 500 eV and Γ. They were interpolated to 4×4×4 wavevectors, with the long-ranged forces of the Born charges. A mode's diffusivity sums its couplings to the others by the heat flux, and we gave that sum's delta function a Gaussian's standard deviation of 1.2 meV, which is four spacings of the lower half of the modes. The modes have Bose–Einstein statistics, and the structure is frozen at every temperature. Anharmonicity, the long free paths of sound waves, any electrons' heat and a film's interfaces are left out.", "known_error": "It usually reads low, and it failed its check on films. For about 55 bulk oxide glasses at room temperature, it gave a median 0.8 of the measured value, and 0.65 to 1.1 for eight in ten. About a quarter of those were measured as diffusivities, which we multiplied by our own heat capacities. For 19 oxide and nitride films the median was 0.8 too, but that range was 0.5 to 1.6, and it predicted the changes between one laboratory's films no better than assuming none. In–Zn and In–Ga–Zn oxides read 0.45 to 0.75, and no oxide of Hf or Zr could be checked. Other temperatures are nearly unchecked, and the cold values can be much lower still, as Si₃N₄'s was at 100 K.", "at_300_k_w_per_m_k": 0.679, "along_x_y_and_z_at_300_k_w_per_m_k": [0.665, 0.633, 0.738], "by_temperature_w_per_m_k": {"100 K": 0.388, "150 K": 0.507, "200 K": 0.586, "250 K": 0.64, "300 K": 0.679, "400 K": 0.726, "500 K": 0.753, "600 K": 0.77}}, "dielectric_response": {"method": "Perturbation theory in r²SCAN+rVV10 by our DFT code, on a shifted 2×2×2 mesh, with the ions' part from the harmonic modes at Γ. One soft mode can dominate that part in a cell.", "known_error": "These weren't themselves checked against measurements. In 356 oxide cells both constants were a median 2% above those of a method in VASP, whose static constant erred by about 25% against measured oxides. That one was 1.6 to 1.8 times too high for five of nine films with much La or Zr, and only 0.4 to 0.6 of the four highest measured constants, those of Nb₂O₅, SrTa₂O₆, LaLuO₃ and a bismuth borate.", "electronic_dielectric_constant": 3.77, "static_dielectric_constant": 11.3, "mean_born_charges_e": {"In": 3.4, "O": -1.96, "Si": 3.35, "Sn": 4.05}}, "run_times": ["r²SCAN+rVV10 relaxation, perturbation theory with a field and Allen–Feldman sums in our DFT code (100 atoms): 610 s on 16 vCPUs (AMD EPYC)."]}